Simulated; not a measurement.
{"formula": "GeO2", "space_group": "P4_2/mnm", "property": "point defect", "of": {"defect": "interstitial O"}, "method": {"name": "r²SCAN supercell at one k-point, searched from several starting structures in PBEsol, corrected for its size, and set against HSE06's band edges", "program": "VASP 6.6.1, with our DFT code for the band edges and the permittivity, and pydefect 0.10.1 for the correction", "known_error": "This sort of defect wasn't checked systematically, but donors' levels deeper than 0.1 eV were 0.4 eV from measured ones on average, and anion vacancies' 0.6 eV; formation energies were 0.5 eV off for Schottky and Frenkel pairs, nearly all in halides, and a like calculation of neutral oxygen vacancies was 0.8 eV off."}, "notes": ["Charges from +2 to −2 were calculated, in a supercell of 96 atoms whose images lie 10.5 Å apart. There, at one mean-value k-point, away from Γ, VASP relaxed 20 defect structures with PBEsol, and then, with r²SCAN, the best at each charge that the defect held. A relaxation stops, often at its first step in the second functional, once it is predicted to gain under 4 meV more in the first or 8 meV in the second, and that gain is counted. One that runs out of steps may have up to 50 meV left. The size correction (after Kumagai and Oba) uses a static permittivity of 10.4 to 14.1 by axis.", "Each charge's spin was chosen in PBEsol, at a k-point that splits degenerate levels, so a higher one may be the true one. Only the nearest neighbours are listed, so longer bonds may be left out.", "The remaining notes are on the crystal's structure and ground state.", "The gap in r²SCAN is typically 20 to 30% too narrow, by our tests."], "caution": "Some of these results are doubtful; see the notes after them.", "values": {"stable_charges": null, "transition_levels": null, "formation_energy_with_fermi_level_at_valence_band_top_eV": null, "formation_energy_with_fermi_level_in_mid_gap_eV": null}, "structure": {"cell": {"a": 4.411, "c": 2.87}, "sites": [["Ge", "2a", 0, 0, 0], ["O", "4f", 0.306, 0.306, 0]], "relaxed_in": "r²SCAN", "starting_structure": "a calculated one from the Materials Project"}, "ground_state": {"method": "r²SCAN", "program": "our DFT code", "energy_above_hull_meV_per_atom": 0, "magnetic_order": "none"}, "notes_on_the_results": {"notes": ["The band edges are HSE06's, by our DFT code, 3.7 eV apart. Aligned by the mean electrostatic potential, HSE06's valence-band top lies 0.93 eV below r²SCAN's, and its conduction-band bottom 0.32 eV above r²SCAN's, whose gap is 2.48 eV with the supercell's settings. Unless it is said below, a deep level stays put while those edges move, so its depth changes by that edge's shift.", "The defect's levels aren't settled, since at a charge of −2 a run didn't finish or didn't settle.", "The study goes on without counting those runs of the defect, so none of the numbers below is settled. As the Fermi level rises through the gap, the defect's charge goes from +1 to 0. (+1/0) lies 0.84 eV above the valence-band top and 2.89 eV below the conduction-band bottom.", "At a charge of 0, it has 1 O at 1.47 Å, and one O atom has moved 0.7 Å away from it. At a charge of +1, with one unpaired electron and 68% of the atoms' spin on two O, it has 1 O at 1.41 Å.", "Formation energy, not settled: 5.40 eV with the Fermi level in mid-gap (4.56 eV at the valence-band top and 5.40 eV at the conduction-band bottom), under the conditions of growth that favour the defect most, with a chemical potential, counted from the element at 0 K, of −1.10 eV for O, in equilibrium with O₂ gas at 1000 K and 1 bar. Under the conditions that favour it least, it costs 1.63 eV more.", "At a charge of +1 the defect can capture an electron from the conduction-band bottom, which frees 2.89 eV. Its luminescence isn't settled, since its levels aren't, so these numbers are only for information. The atoms then move, by 7.6 amu^½ Å in mass-weighted distance, and give 1.06 eV to phonons, so the emission peaks at 1.84 eV. Of that relaxation, 0.35 eV is the correction for the cell's size, mostly for the ions' polarisation beyond it. The motion and its forces are only those within the cell. By the forces that set off that motion, the phonons' mean energy is 78 meV, and so the Huang–Rhys factor is 14. That makes the band 0.68 eV wide at half its height in the cold, and 0.71 eV at 300 K. The two states' parabolas cross 0.80 eV up, which is the classical barrier to capture without light. Any error in HSE06's gap passes into these energies.", "At a charge of −2 at least one starting structure didn't settle, or rearranged the whole cell, and is left out.", "The remaining notes are on the crystal's structure and ground state.", "The crystal's relaxation began in space group Pnnm with 6 atoms in the primitive cell, and ended within 0.03 Å of the higher symmetry of space group P4_2/mnm."]}, "run_times": {"this_property": ["Our DFT code, r²SCAN single point (6 atoms, 160 k-points): 4 s on 4 vCPUs (AMD EPYC).", "Our DFT code, HSE06 single point (6 atoms, 200 k-points): 8 s on 16 vCPUs (AMD EPYC).", "Our DFT code, r²SCAN single point with band energies (6 atoms, 490 k-points, bands at 4 k-points): 6 s on 4 vCPUs (AMD EPYC).", "Our DFT code, r²SCAN DFPT Γ-point phonons, permittivity and Born charges with their ground state (6 atoms, 250 k-points, further k-points of its own for the field's response): 23 s on 4 vCPUs (AMD EPYC).", "pydefect, finite-size charge corrections, 27 runs: 2 to 4 s each on 4 vCPUs (AMD EPYC), summing to 75 s.", "Its runs, timed or not, include those on the perfect crystal, and any on an element, but not those behind its hull of competing phases."]}}